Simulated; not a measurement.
{"material": "P6/mmm YGa₂(0001) on P6₃/mmc Zr₂InN(0001)", "family": "joints between two conductors", "design": {"substrate": "Zr2InN", "film": "YGa2", "fit": 1}, "method": "One abrupt interface between two stoichiometric slabs in vacuum, at 0 K, with the film strained to the substrate. Indices are on the axes of each space group's standard setting. Each crystal was relaxed beforehand in r²SCAN+rVV10 in VASP. The learned potential PET-MAD ranked its faces and endings, and with D3 chose the arrangement, and but for magnetic metals and some other magnets set the film's thinning and inner displacements and each slab's far face, which DFT holds as they are. r²SCAN+rVV10 in our DFT code (PAW, 480 eV, dipole correction) relaxed up to 6 Å on each side of the interface, and the same atoms of each slab alone, for up to three pairs of endings. The values are those of the pair with the highest work of separation less the cost of its two cuts, which is the potential's less what the bare slabs gain in DFT.", "check_against_measurements": {"summary": "The works were compared with published values for 30 pairs. The 6 pairs of solid elements, whose values rest on estimated surface energies, were 0.27 J/m² off (root mean square), but the 24 of a metal on a carbide, nitride or boride, mostly measured as liquid drops and then raised by 28% (the median by which the solid metals' calculated surface energies exceed their liquids' measured surface tensions), were 1.3 J/m² too high on average, and their differences hardly beat predicting none (1.15 against 1.26 J/m²). The work functions of 41 faces, nearly all of elements, were 0.31 eV off, and 0.11 eV too low on average. Works between other compounds, and the distance, are unchecked. About a fifth of the library was added after this comparison: most of its magnets, ordered alloys and semimetals, every crystal of over 24 atoms, and those with Pr, Nd or a noble gas.", "properties": {"work of separation": {"bar": "missed, with an error in a change of 1.18 J/m², against a bar of 0.45 and 1.44 for predicting no change", "least_change_taken_as_resolved": "1.45 J/m²"}, "contact potential": {"bar": "missed, with an error in a change of 0.41 eV, against a bar of 0.30 and 0.82 for predicting no change", "least_change_taken_as_resolved": "0.45 eV"}}}, "warnings": ["Nothing tests how far the two crystals would react in time, or whether this interface could be grown. Other faces, endings or oxygen contents can give very different values."], "substrate": {"formula": "Zr2InN", "space_group": "P6_3/mmc", "lattice_lengths_A": [3.285, 3.285, 14.876], "face": "(0001)", "cells_in_the_ending": 1, "outer_planes_before_relaxing": "Zr, N at 1.3 Å, Zr at 2.5 Å", "on_the_relaxed_bare_face": "each element's outermost atom lies at a depth of 0.0 Å for Zr, 1.2 Å for N and 4.9 Å for In", "bare_work_function_eV": 4.58}, "film": {"formula": "YGa2", "space_group": "P6/mmm", "lattice_lengths_A": [4.164, 4.164, 4.111], "face": "(0001)", "cells_in_the_ending": 1, "outer_planes_before_relaxing": "Ga₂, Y at 2.1 Å", "on_the_relaxed_bare_face": "each element's outermost atom lies at a depth of 0.0 Å for Ga and 1.6 Å for Y", "note": "The lattice lengths are the unstrained crystal's, and the bare levels the strained film's.", "bare_work_function_eV": 4.01}, "fit": "4 cells of YGa₂(0001) on 7 of Zr₂InN(0001), with [2-1-10] along [5-4-10], in 65.4 Å² and 92 atoms; the film is strained by +4.4% and +4.4% in the plane and −6.2% along its normal", "values": {"work_of_separation_J_per_m2": 3.34, "shortest_distance_across_A": 2.72, "contact_potential_eV": -0.57}, "standard_errors": {}, "definitions": {"work_of_separation_J_per_m2": "The energy to part the interface into two relaxed slabs, with the film still strained.", "shortest_distance_across_A": "The shortest distance between an atom of the substrate and one of the film.", "contact_potential_eV": "The film's work function less the substrate's, on the bare faces that join."}, "search": ["the learned potential PET-MAD, with D3's dispersion, relaxed 32 placings of 4 pairs of endings, and has a work of separation of 3.29 J/m² for this one", "Zr₂InN ends, before relaxing and in one cell of its face, in Zr, N at 1.3 Å, Zr at 2.5 Å", "YGa₂ ends, before relaxing and in one cell of its face, in Ga₂, Y at 2.1 Å"], "other_endings": ["in the same DFT with YGa₂ ending in Y, Ga₂ at 2.1 Å, which ranks 1.03 J/m² behind: contact potential −1.32 eV and work of separation 2.34 J/m², with a bare work function of 3.26 eV for YGa₂ and Y–Zr nearest across (its joined cell's furthest atom, of Ga, moved 0.16 Å)", "in the same DFT with Zr₂InN ending in In, Zr at 2.5 Å and YGa₂ ending in Y, Ga₂ at 2.1 Å, which ranks 1.15 J/m² behind: contact potential −0.78 eV and work of separation 2.24 J/m², with a bare work function of 4.04 eV for Zr₂InN, a bare work function of 3.26 eV for YGa₂ and Y–In nearest across (its joined cell's furthest atom, of In, moved 0.40 Å)"], "bonding": "shortest distance across 2.72 Å (Ga–Zr, the film's atom first); contacts within 1.17 times their covalent radii and 0.7 Å of both atoms' shortest: Ga–Zr 30.6 per nm² at 2.72–3.47 Å", "structure": {"cell_A": [[-1.643, 8.536, 0.0], [-6.571, -5.69, 0.0], [0.0, 0.0, 38.4]], "symbols": "In Zr N Zr In Zr N Zr In Zr N Zr In Zr N Zr In Zr N Zr In Zr N Zr In Zr N Zr In Zr N Zr In Zr N Zr In Zr N Zr In Zr N Zr In Zr N Zr In Zr N Zr In Zr N Zr Y Ga Ga Y Ga Ga Y Ga Ga Y Ga Ga Y Ga Ga Y Ga Ga Y Ga Ga Y Ga Ga Y Ga Ga Y Ga Ga Y Ga Ga Y Ga Ga", "substrate_atoms": 56, "positions_from_the_learned_potential_A": [[-4.93, -0.96, 7.12], [-3.29, -1.9, 9.61], [-4.93, -2.85, 10.83], [-4.93, -0.95, 12.1], [-3.29, -1.9, 14.57], [-4.91, -0.99, 17.03], [-4.91, -2.86, 18.3], [-3.28, -1.9, 19.65], [-6.58, 1.89, 7.12], [-4.93, 0.95, 9.61], [-6.57, -0.0, 10.83], [-6.57, 1.9, 12.1], [-4.93, 0.95, 14.57], [-6.57, 1.89, 16.99], [-6.57, -0.05, 18.22], [-4.96, 0.94, 19.42], [-3.29, 1.89, 7.12], [-1.65, 0.95, 9.61], [-3.29, -0.0, 10.83], [-3.29, 1.9, 12.1], [-1.64, 0.95, 14.57], [-3.27, 1.9, 17.02], [-3.29, -0.02, 18.3], [-1.65, 0.95, 19.56], [-4.93, 4.73, 7.12], [-3.29, 3.79, 9.61], [-4.93, 2.84, 10.83], [-4.93, 4.74, 12.1], [-3.29, 3.79, 14.57], [-4.9, 4.76, 17.03], [-4.88, 2.86, 18.22], [-3.27, 3.8, 19.57], [-6.58, -3.8, 7.12], [-6.57, 3.79, 9.61], [-1.64, 8.54, 10.83], [-6.57, -3.79, 12.1], [-6.57, 3.79, 14.57], [-6.57, -3.79, 17.02], [-0.03, 0.02, 18.22], [-6.54, 3.76, 19.42], [-1.65, 4.73, 7.12], [-6.57, -1.9, 9.61], [-1.64, 2.84, 10.83], [-1.64, 4.74, 12.1], [-6.57, -1.9, 14.57], [-1.64, 4.72, 17.02], [-1.64, 2.84, 18.26], [-6.56, -1.91, 19.56], [-1.65, -0.96, 7.12], [-1.65, 6.64, 9.61], [-3.29, 5.69, 10.83], [-1.64, -0.95, 12.1], [-1.64, 6.64, 14.57], [-1.67, -0.95, 17.03], [-3.28, 5.7, 18.3], [-1.62, 6.67, 19.42], [-6.57, 1.88, 31.28], [-5.75, 4.25, 29.57], [-4.1, 2.35, 29.58], [-6.56, 1.88, 27.61], [-5.74, 4.23, 25.92], [-4.13, 2.33, 25.62], [-6.57, 1.88, 23.52], [-5.43, 4.46, 21.8], [-4.11, 2.2, 21.78], [-5.75, -2.39, 31.28], [-4.92, -0.02, 29.57], [-3.28, -1.91, 29.58], [-5.74, -2.39, 27.61], [-4.94, -0.02, 25.93], [-3.28, -1.91, 25.54], [-5.98, -2.4, 23.75], [-4.91, -0.4, 21.79], [-3.28, -1.91, 22.88], [-3.29, 4.72, 31.28], [-2.46, 7.1, 29.57], [-7.39, -0.49, 29.58], [-3.28, 4.72, 27.61], [-2.45, 7.11, 25.93], [-7.39, -0.45, 25.61], [-3.16, 4.52, 23.75], [-2.81, 7.26, 21.8], [-7.53, -0.41, 21.78], [-2.47, 0.46, 31.28], [-1.64, 2.83, 29.57], [-6.57, -4.76, 29.58], [-2.46, 0.46, 27.61], [-1.63, 2.83, 25.9], [-6.53, -4.78, 25.62], [-2.34, 0.66, 23.75], [-1.63, 2.83, 21.82], [-6.43, -4.7, 21.77]], "relaxed_positions_A": [[-4.93, -0.96, 7.12], [-3.29, -1.9, 9.61], [-4.93, -2.85, 10.83], [-4.93, -0.95, 12.1], [-3.29, -1.9, 14.57], [-4.92, -0.98, 17.05], [-4.92, -2.85, 18.31], [-3.29, -1.9, 19.68], [-6.58, 1.89, 7.12], [-4.93, 0.95, 9.61], [-6.57, -0.0, 10.83], [-6.57, 1.9, 12.1], [-4.93, 0.95, 14.57], [-6.57, 1.91, 16.99], [-6.56, -0.06, 18.23], [-4.97, 0.96, 19.42], [-3.29, 1.89, 7.12], [-1.65, 0.95, 9.61], [-3.29, -0.0, 10.83], [-3.29, 1.9, 12.1], [-1.64, 0.95, 14.57], [-3.27, 1.9, 17.04], [-3.31, -0.01, 18.3], [-1.68, 0.95, 19.61], [-4.93, 4.73, 7.12], [-3.29, 3.79, 9.61], [-4.93, 2.84, 10.83], [-4.93, 4.74, 12.1], [-3.29, 3.79, 14.57], [-4.91, 4.76, 17.05], [-4.89, 2.89, 18.24], [-3.28, 3.81, 19.6], [-6.58, -3.8, 7.12], [-6.57, 3.79, 9.61], [-1.64, 8.54, 10.83], [-6.57, -3.79, 12.1], [-6.57, 3.79, 14.57], [-6.58, -3.78, 17.04], [-0.07, 0.02, 18.24], [-6.58, 3.76, 19.41], [-1.65, 4.73, 7.12], [-6.57, -1.9, 9.61], [-1.64, 2.84, 10.83], [-1.64, 4.74, 12.1], [-6.57, -1.9, 14.57], [-1.64, 4.73, 17.05], [-1.65, 2.84, 18.27], [-6.58, -1.92, 19.6], [-1.65, -0.96, 7.12], [-1.65, 6.64, 9.61], [-3.29, 5.69, 10.83], [-1.64, -0.95, 12.1], [-1.64, 6.64, 14.57], [-1.67, -0.93, 17.05], [-3.29, 5.71, 18.3], [-1.63, 6.65, 19.42], [-6.56, 1.89, 31.38], [-5.73, 4.27, 29.67], [-4.09, 2.37, 29.67], [-6.55, 1.89, 27.7], [-5.73, 4.25, 25.95], [-4.12, 2.34, 25.71], [-6.57, 1.89, 23.57], [-5.43, 4.45, 21.78], [-4.07, 2.18, 21.81], [-5.74, -2.37, 31.38], [-4.91, -0.0, 29.67], [-3.27, -1.9, 29.67], [-5.73, -2.37, 27.7], [-4.92, -0.01, 25.97], [-3.28, -1.91, 25.61], [-5.96, -2.38, 23.81], [-4.9, -0.38, 21.79], [-3.27, -1.9, 22.89], [-3.28, 4.74, 31.38], [-2.45, 7.11, 29.67], [-7.38, -0.48, 29.67], [-3.27, 4.74, 27.7], [-2.45, 7.12, 25.96], [-7.38, -0.45, 25.7], [-3.17, 4.53, 23.82], [-2.78, 7.27, 21.8], [-7.54, -0.41, 21.83], [-2.45, 0.47, 31.38], [-1.63, 2.84, 29.67], [-6.56, -4.74, 29.67], [-2.45, 0.47, 27.7], [-1.62, 2.84, 25.93], [-6.52, -4.77, 25.72], [-2.32, 0.66, 23.82], [-1.64, 2.84, 21.87], [-6.43, -4.65, 21.81]], "largest_force_eV_per_A": 0.019}, "run_times": ["structure search with the learned potential PET-MAD and D3 (92 atoms): 73 s on 16 vCPUs (AMD EPYC).", "r²SCAN+rVV10 relaxation of a slab in our DFT code, 3 runs (36 to 92 atoms): 117 to 559 s each on 16 vCPUs (Intel Xeon).", "r²SCAN+rVV10 single point of a slab in our DFT code, 3 runs (36 to 92 atoms): 55 to 723 s each on 16 vCPUs (Intel Xeon).", "r²SCAN+rVV10 relaxation of a slab in our DFT code, 4 runs (56 to 92 atoms): 37 to 140 s each on 16 vCPUs (AMD EPYC, Intel Xeon).", "r²SCAN+rVV10 single point of a slab in our DFT code, 4 runs (56 to 92 atoms): 41 to 196 s each on 16 vCPUs (AMD EPYC, Intel Xeon)."]}